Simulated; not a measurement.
{"formula": "TaIrZn", "space_group": "P-62m", "property": "Mössbauer parameters", "of": {"nucleus": "193Ir"}, "method": {"name": "r²SCAN", "program": "dft", "known_error": "These runs use's own PAW data, which differ from the ground state's."}, "notes": ["Spin–orbit coupling is left out, which can move the gradients at and beside Ta and Ir. In our tests it moved some heavy elements' by next to nothing, and Bi's in Bi₂Se₃ by over half."], "caution": "The crystal's structure or ground state is in some doubt; see the notes after the results.", "values": {"sites": {"Ir1": {"isomer_shift_mm_per_s": 0.18, "quadrupole_splitting_mm_per_s": 3.13, "Vzz_1e21_V_per_m2": 20.3, "asymmetry": 0, "Vzz_axis": "along c (towards a neighbouring Ir)"}, "Ir2": {"isomer_shift_mm_per_s": 1.13, "quadrupole_splitting_mm_per_s": 1.35, "Vzz_1e21_V_per_m2": 8.75, "asymmetry": 0, "Vzz_axis": "along c (towards a neighbouring Ir)"}}, "mean_isomer_shift_mm_per_s": 0.82}, "structure": {"cell": {"a": 7.37, "c": 2.908}, "sites": [["Ta", "3f", 0.3678, 0, 0], ["Ir", "1a", 0, 0, 0], ["Ir", "2d", "1/3", "2/3", 0.5], ["Zn", "3g", 0.7067, 0, 0.5]], "relaxed_in": "r²SCAN", "starting_structure": "a calculated one from the Alexandria database"}, "ground_state": {"method": "r²SCAN", "program": "dft", "energy_above_hull_meV_per_atom": 35, "magnetic_order": "none"}, "notes_on_the_results": {"notes": ["The parameters are for atoms at rest. Velocities are for the γ ray of 73 keV. The splitting has the sign of eQVzz, for the ground level's tabulated quadrupole moment Q of +751 mb (Stone, IAEA, INDC(NDS)-0833, 2021). A site's number counts its element's sites in the structure's order.", "By Löwdin's projections in the DFT code, Ir1's d orbitals hold 8.20 electrons, and dxy + dx²−y² − (dxz + dyz)/2 − dz² is −0.01, with z along the axis of Vzz; Ir2's d orbitals hold 8.02 electrons, and dxy + dx²−y² − (dxz + dyz)/2 − dz² is +0.10, with z along the axis of Vzz. These counts move charge from anions to cations, so they compare only between sites with like neighbours, and to about 0.03 electron. A positive imbalance makes Vzz more positive, but uneven p orbitals, which aren't counted, often outweigh it.", "The isomer shift is against Ir metal, from the density at the nucleus by a straight line that is fitted to the measured shifts of 7 sites. So few sites make the known error itself unsure, and five of them are complex ions, which we calculated in salts of our own choice.", "The remaining notes are on the crystal's structure and ground state.", "The crystal lies 35 meV per atom above another structure of this formula, one from Alexandria in space group Cmcm."]}, "run_times": {"this_property": ["r²SCAN single point with electric field gradients (9 atoms, 3,388 k-points): 71 s on 4 vCPUs (AMD EPYC).", "r²SCAN single point with electric field gradients on a coarser k-mesh as a check (9 atoms, 1,782 k-points): 4.0 min on 4 vCPUs (Intel Xeon).", "r²SCAN single point (9 atoms, 833 k-points): 46 s on 4 vCPUs (Intel Xeon).", "Together these used 24 vCPU-minutes."]}}